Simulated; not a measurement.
{"material": "amorphous Ta₅₁Si₄₉ oxide", "family": "optical oxide films and glasses", "design": {"base": "Ta", "second": "Si", "second_percent": 49, "third": null, "third_percent": 0, "fourth": null, "fourth_percent": 0}, "nominal_atomic_percent": {"O": 69.28, "Si": 15.05, "Ta": 15.67}, "method": "The learned potential PET-MAD-S 1.6 cooled 6 melts of about 102 atoms (starting temperature 4300 to 4500 K) at 94 to 99 K/ps, with its pressure corrected to DFT's, to 45% of their starting temperature, and then to 300 K in a few ps. r²SCAN+rVV10 then relaxed each glass's atoms and volume at 0 K. Springs kept the hot anions from pairing. So fast a quench leaves more disorder than a real glass has, and the composition may really crystallise or unmix. VASP then calculated the cells in r²SCAN+rVV10 at one k-point, without spin. A cell counts as relaxed if no force is over 0.15 eV/Å. A learned potential proposes how the ions follow a strain or a field, and directions in which it slides are pinned. That can leave one cell's modulus a fifth too high. The moduli are Voigt's averages, an upper bound. Neighbours are counted within 1.32 times the cation's usual distance to its three nearest anions, and their means are over the cations. The mean bond length averages each kind of bond's median. The formation energy is from the elements' crystals and molecules, whose runs had their own cutoff and k-meshes, with no correction. The electrons' responses are plain r²SCAN's. The spectrum is of independent electrons on a finer mesh, with the empty bands raised by HSE06's shift. Tauc's line is fitted where α is 30,000 to 200,000 per cm, and no gap is given where it ends well below the cells' lowest transitions. The index is at 633 nm, from ε∞ in a finite field, with that spectrum's dispersion.", "check_against_measurements": {"summary": "Against measurements on dense films and bulk glasses of oxides and oxynitrides, this method's mean error, and its root-mean-square error in a change, were: density 1% low and 5% (45 cases); Young's modulus 18% low and 21% (29 cases); index 1% high and 3% (34 cases); dielectric constant κ 3% low and 37% (76 cases); Tauc gap 13% low and 23% (31 cases, and 1 with no value). Over amorphous materials of all sorts, they were 1% high and 2% for 50 bond lengths, and 1% high and 13% for 53 coordination numbers. No formation energy or thermal conductivity was compared.", "properties": {"density": {"bar": "met", "least_change_taken_as_resolved": "12%"}, "Young's modulus": {"bar": "missed, with an error in a change of 21% (23% among films), against a bar of 11% and 64% for predicting no change", "least_change_taken_as_resolved": "26%"}, "refractive index": {"bar": "missed, with an error in a change of 4.1% among films, against a bar of 3.5% and 19% for predicting no change", "least_change_taken_as_resolved": "7%"}, "dielectric constant κ": {"bar": "missed, with an error in a change of 37% (45% among films), against a bar of 15% and 90% for predicting no change", "least_change_taken_as_resolved": "57%"}, "Tauc gap": {"bar": "missed, with an error in a change of 23%, against a bar of 9% and 39% for predicting no change", "least_change_taken_as_resolved": "26%"}, "mean bond length": {"bar": "missed, with an error in a change of 2.7% among films, against a bar of 2% and 22% for predicting no change", "least_change_taken_as_resolved": "4%"}, "mean coordination number": {"bar": "missed, with an error in a change of 13% (15% among films), against a bar of 10% and 69% for predicting no change", "least_change_taken_as_resolved": "17%"}}}, "density_g_per_cm3": {"mean": 4.941, "standard_error": 0.102, "cells": 6}, "youngs_modulus_gpa": {"mean": 72.484, "standard_error": 5.068, "cells": 6}, "refractive_index": {"mean": 1.762, "standard_error": 0.009, "cells": 4}, "static_dielectric_constant": {"mean": 8.648, "standard_error": 0.281, "cells": 4}, "tauc_gap_ev": {"mean": 5.05, "standard_error": 0.046, "cells": 4}, "mean_coordination": {"mean": 4.665, "standard_error": 0.012, "cells": 6}, "mean_bond_length_angstrom": {"mean": 1.801, "standard_error": 0.002, "cells": 6}, "formation_energy_ev_per_atom": {"mean": -2.985, "standard_error": 0.005, "cells": 6}, "reuss_lower_bound_on_youngs_modulus_gpa": 52.52, "neighbours": {"O": {"Si": {"number": 0.87, "median_distance_angstrom": 1.62}, "Ta": {"number": 1.198, "median_distance_angstrom": 1.933}}, "Si": {"O": {"number": 4.011, "median_distance_angstrom": 1.62}}, "Ta": {"O": {"number": 5.292, "median_distance_angstrom": 1.933}}}, "spectrum": {"note": "Near and below the gap it includes the defect states that so fast a quench leaves.", "photon_energy_ev": [4.1, 4.6, 5.1, 5.6, 6.1, 6.6, 7.1, 7.6, 8.1], "epsilon_2": [0.0, 0.0, 0.047, 0.463, 1.673, 2.666, 3.1, 2.999, 2.64]}, "notes_on_the_results": {"remarks": ["HSE06's highest filled and lowest empty levels at Γ, which may be a defect's, lie 4.80, 4.98, 4.77, 5.08 eV apart in the cells. It puts the six levels on each side of the gap 1.10 eV further apart, on average, than r²SCAN does.", "Tauc's line is fitted to the cells' mean r²SCAN spectrum of independent electrons, raised by that much, where α is 30,000 to 200,000 cm⁻¹. α first reaches 10,000 cm⁻¹ at 5.20 eV and 100,000 cm⁻¹ at 5.75 eV.", "The cells' own indices are 1.776, 1.744, 1.778, 1.749, and those cells' mean density is 4.807 g/cm³."]}, "run_times": ["melt and quench on the learned potential PET-MAD-S 1.6 (with VASP's single points, to correct its pressure), 6 runs (101 to 104 atoms): 6,250 to 10,245 s each on 4 vCPUs (AMD EPYC).", "r²SCAN+rVV10 relaxation in VASP, 6 runs (101 to 104 atoms): 522 to 1,162 s each on 16 vCPUs (AMD EPYC).", "r²SCAN response to a field in VASP, 4 runs (101 to 104 atoms): 2,882 to 4,183 s each on 16 vCPUs (AMD EPYC).", "r²SCAN response to a field in VASP (again, by damped steps, as the Born charges had missed their sum rule), 3 runs (101 to 104 atoms): 2,751 to 4,521 s each on 16 vCPUs (AMD EPYC).", "r²SCAN+rVV10 force constants in VASP, 4 runs (101 to 104 atoms): 542 to 1,145 s each on 16 vCPUs (AMD EPYC, Intel Xeon).", "r²SCAN+rVV10 elastic constants in VASP, 6 runs (101 to 104 atoms): 835 to 1,501 s each on 16 vCPUs (AMD EPYC, Intel Xeon).", "HSE06 levels in VASP, 4 runs (101 to 104 atoms): 215 to 301 s each on 16 vCPUs (AMD EPYC, Intel Xeon).", "r²SCAN optical spectrum in VASP, 4 runs (101 to 104 atoms): 493 to 1,148 s each on 16 vCPUs (AMD EPYC, Intel Xeon)."]}